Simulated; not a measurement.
{"formula": "AgCd5Cl12", "space_group": "C2/m", "property": "relaxed structure and formation energy", "method": {"name": "r²SCAN+rVV10", "program": "dft", "known_error": "On layered crystals in our tests, it missed measured formation enthalpies by 0.08 eV per atom and volumes by 1.9% on average. Its competing phases and elements may have used any of our builds. Put on one zero, their energies agreed within 0.13 meV per atom in nine of ten, but about one magnetic run in fifty ended in another state."}, "notes": ["A learned potential took the relaxation's first steps, and DFT finished it. No distortion of lower symmetry was looked for, except any that an order of spins or orbitals brings, so the crystal may be unstable against one.", "The hull is built from a list of measured and predicted phases of these elements, in the same method. Most of those were relaxed by a learned potential and then loosely by DFT, which in a few left the potential's cell as it was.", "In our tests the cohesive energies of 22 transition metals missed by 0.4 eV per atom on average, and a compound carries its elements' errors in proportion.", "A label such as Cd1 counts that element's sites, in the structure's order.", "The formation energy is relative to fcc Ag, hcp Cd and Cl₂ molecules.", "Our list of phases has no other structure of this formula, so none was compared.", "Without a U, the gap in r²SCAN+rVV10 of a compound with moments on an open d shell can be several times too narrow.", "r²SCAN+rVV10 can choose the wrong magnetic order, or give one to a crystal that really has none."], "caution": "Some of these results are doubtful; see the notes after them.", "structure": {"cell": {"a": 6.711, "b": 11.319, "c": 11.911, "beta": 102.63}, "sites": [["Ag", "2a", 0, 0, 0], ["Cd", "2d", 0, 0.5, 0.5], ["Cd", "4g", 0, 0.3386, 0], ["Cd", "4h", 0, 0.1666, 0.5], ["Cl", "4i", 0.1211, 0, 0.3766], ["Cl", "4i", 0.3067, 0, 0.8678], ["Cl", "8j", 0.199, 0.1606, 0.1187], ["Cl", "8j", 0.1189, 0.3325, 0.3757]], "relaxed_in": "r²SCAN+rVV10", "before_relaxation": {"source": "a calculated one from the Alexandria database", "space_group": "C2/m", "cell": {"a": 6.884, "b": 11.503, "c": 12.875, "beta": 92}, "sites": [["Ag", "2a", 0, 0, 0], ["Cd", "2d", 0, 0.5, 0.5], ["Cd", "4g", 0, 0.34, 0], ["Cd", "4h", 0, 0.1667, 0.5], ["Cl", "4i", 0.1597, 0, 0.3881], ["Cl", "4i", 0.358, 0, 0.8776], ["Cl", "8j", 0.1579, 0.1602, 0.1064], ["Cl", "8j", 0.1592, 0.333, 0.3879]]}}, "values": {"formation_energy_eV_per_atom": -1.275, "energy_above_hull_meV_per_atom": 12, "cohesive_energy_eV_per_atom": 2.7, "band_gap_eV": 0.69, "density_g_per_cm3": 4.12, "volume_Å3_per_atom": 24.52, "magnetic_order": "antiferromagnetic", "kind_of_order_is_decided_in_this_method": false, "net_moment_μB_per_formula_unit": 0.0, "dimensions_of_bonding": 2, "is_polar": false, "nearest_neighbours_Å": {"Ag–Cl": 2.5, "Cd–Cl": 2.57}, "neighbours": {"Ag": "6 Cl (4 at 2.50 and 2 at 2.85 Å) [AgCl₆ octahedron, uneven bonds, angles 87 to 93°]", "Cd1, Cd2 and Cd3": "6 Cl at 2.57 to 2.71 Å [CdCl₆ octahedron, angles 81 to 95°]", "Cl1 and Cl4": "3 Cd at 2.62 to 2.66 Å", "Cl2": "2 Cd at 2.57 Å (91° apart) and 1 Ag at 2.85 Å", "Cl3": "1 Ag at 2.50 Å and 2 Cd at 2.65 and 2.71 Å"}, "shortest_distances_of_other_pairs_Å": {"Cd–Cd": 3.65, "Ag–Cd": 3.82}, "lowest_mixture_of_other_formulas": [{"formula": "CdCl2", "space_group": "R-3m", "share_of_atoms": 0.833, "formation_energy_eV_per_atom": -1.429, "structure_is_from": "the Materials Project"}, {"formula": "Ag3Cl5", "space_group": "C2/m", "share_of_atoms": 0.148, "formation_energy_eV_per_atom": -0.621, "structure_is_by_analogy": true}, {"formula": "Cl2", "space_group": "Cmce", "share_of_atoms": 0.018, "formation_energy_eV_per_atom": -0.207, "structure_is_from": "the Materials Project"}], "energy_above_that_mixture_meV_per_atom": 12}, "notes_on_the_results": {"notes": ["The lowest orders that were compared lie within 1 meV per magnetic atom of each other, so in this method the crystal would order only below about 10 K, if at all, unless other pairs of spins couple more strongly.", "Through its 6 Cl, Ag shares edges with 6 Cd. Through their 6 Cl, Cd1 and Cd3 each share edges with 6 Cd. Through its 6 Cl, Cd2 shares edges with 3 Ag and 3 Cd.", "The strongest bonds, judged by their lengths, form layers, and the shortest contact between those is Cl–Cl at 3.59 Å.", "The magnetic order is undecided, since the lowest states are too close to rank with confidence.", "Whether the band gap is direct is left open, since the calculated cell, of 36 atoms, is nearly 6 copies of a smaller one, whose bands it folds together."]}, "run_times": {"relaxation_and_ground_state": ["The learned potential PET-MAD, first guess at the structure, which DFT may not use (18 atoms): 11 s on 4 vCPUs (Intel Xeon).", "r²SCAN+rVV10 single point (18 atoms, 24 k-points, spin-polarised): 16 s on 4 vCPUs (AMD EPYC 9R45).", "r²SCAN+rVV10 single point, 18 runs: from 5 s (18 atoms, 45 k-points, light settings) to 42 s (36 atoms, 36 k-points, spin-polarised, light settings) on 16 vCPUs, summing to 6.3 min.", "r²SCAN+rVV10 relaxation (18 atoms, 42 k-points, spin-polarised, 9 steps): 2.0 min on 4 vCPUs (Intel Xeon 6975P-C).", "r²SCAN+rVV10 relaxation (18 atoms, 45 k-points, spin-polarised, 2 steps): 3 s on one H100 GPU.", "r²SCAN+rVV10 relaxation, 2 runs (spin-polarised, 2 steps): 20 s (18 atoms, 108 k-points) and 97 s (36 atoms, 54 k-points) on 16 vCPUs.", "r²SCAN+rVV10 single point with band energies, 2 runs (36 atoms, 54 k-points, spin-polarised): 97 s (bands at 52 k-points) and 4.1 min (bands at 114 k-points) on 16 vCPUs (Intel Xeon).", "Together these used 3.9 vCPU-hours and 3 s of an H100."]}}